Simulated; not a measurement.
{"formula": "CsKSiSe2S", "space_group": "C2/m", "property": "effective masses", "method": {"name": "r²SCAN+rVV10 without spin–orbit coupling or phonons, as the bare bands' conductivity masses, averaged over each edge's carriers at 300 K", "program": "The DFT code and BoltzTraP2 26.3.1", "known_error": "We have no test on bands as narrow as its holes', whose masses depend strongly on the functional, and whose real carriers often hop as small polarons, while in our tests the electrons' masses of 12 semiconductors were 8% off HSE06's."}, "notes": ["A carrier's mass is the harmonic mean over directions.", "The distance to the next band is the least at one k-point, among the states within 0.1 eV of the edge.", "Coordinates of k are in the reciprocal axes of the conventional cell.", "The remaining notes are on the crystal's structure and ground state.", "The gap in r²SCAN+rVV10 is typically 20 to 30% too narrow, by our tests."], "values": {"electron_mass_mₑ": 1.1, "electron_masses_by_direction_mₑ": {"at 14° from [101]": 0.7, "along b": 0.92, "at 9° from [10−1]": 4.2}, "electron_density_of_states_mass_mₑ": 1.3, "effective_density_of_conduction_states_at_300_K_per_cm3": 3.9e+19, "conduction_bottom_at": "zone-boundary point k = (1, 0, −0.5)", "distance_to_the_next_conduction_band_eV": 0.67, "hole_mass_mₑ": 3.7, "hole_masses_by_direction_mₑ": {"along b": 3.1, "at 11° from the normal to the bc plane": 3.2, "at 11° from c": 5.6}, "hole_density_of_states_mass_mₑ": 5.7, "effective_density_of_valence_states_at_300_K_per_cm3": 3.4e+20, "valence_top_at": "Γ", "distance_to_the_next_valence_band_eV": 0.0}, "structure": {"cell": {"a": 13.855, "b": 7.023, "c": 10.105, "beta": 128.55}, "sites": [["Cs", "4i", 0.2089, 0, 0.8228], ["K", "4i", 0.4184, 0, 0.6426], ["Si", "4i", 0.1168, 0, 0.18], ["Se", "4i", 0.1153, 0, 0.3977], ["Se", "4i", 0.3032, 0, 0.2476], ["S", "4g", 0, 0.2306, 0]], "relaxed_in": "r²SCAN+rVV10", "starting_structure": "a calculated one from the Open Quantum Materials Database"}, "ground_state": {"method": "r²SCAN+rVV10", "program": "dft", "energy_above_hull_meV_per_atom": 5, "magnetic_order": "none"}, "notes_on_the_results": {"notes": ["The remaining notes are on the crystal's structure and ground state.", "The crystal's relaxation began in space group P-1 with 12 atoms in the primitive cell, and ended within 0.03 Å of the higher symmetry of space group C2/m."]}, "run_times": {"this_property": ["r²SCAN+rVV10 single point with band energies, 5 runs (12 atoms, 36 k-points): from 7 s (bands at 71 k-points) to 29 s (bands at 320 k-points) on 16 vCPUs, summing to 84 s.", "BoltzTraP2, band interpolation and Boltzmann transport (12 atoms, 7 bands, 594 irreducible k-points): 12 s on 4 vCPUs (Intel Xeon).", "Together these used 23 vCPU-minutes."]}}